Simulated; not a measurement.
{"formula": "La2SeSF2", "space_group": "P4mm", "property": "lattice thermal conductivity", "of": {"temperature_K": 600}, "method": {"name": "the phonons' Boltzmann equation with three-phonon, four-phonon and isotope scattering, and wave-like tunnelling between branches, on forces from r²SCAN", "program": "The DFT code, phono3py 4.13 and FourPhonon 1.3, with our own scripts for the force constants", "known_error": "In our test of r²SCAN near 300 K on 7 crystals with such strongly damped phonons, it was typically a factor of 1.4 from the measured value, and mostly too low."}, "notes": ["Se and S are ordered here on sites with like surroundings, over which a real sample may mix them at random. The conductivity is the ordered model's. Scattering by disorder is left out, so the disordered alloy's may be several times lower, above all where it mixes unlike masses.", "The conductivity is a mean over directions, for the perfect lattice as it is at 0 K, whether or not that survives to this temperature.", "The force constants were fitted to the forces in 156 randomly displaced supercells, with Born charges found by perturbation theory with r²SCAN.", "The strongest bonds set the cubic forces' share, which says little of a loosely held atom.", "The carriers' medians are weighted by the heat that each mode carries, and that of the free path needn't be the product of the other two. These medians follow whichever modes still carry the heat, so more scattering can raise them.", "Branches are counted from the lowest at each wavevector.", "The phonons' mesh has 2,025 wavevectors, and a listed mode's share of the heat is that of all its equivalent wavevectors together. The modes nearest Γ also stand for the longer waves that the mesh misses, so their shares, and those of the lowest frequencies, depend on the mesh.", "Tunnelling between branches is in the conductivity, and is left out of the shares of the heat and of the medians.", "An element's sites are numbered in the order in which the structure lists them.", "Wavevectors q are in the reciprocal axes of the conventional cell.", "The remaining notes are on the crystal's structure and ground state.", "The gap in r²SCAN is typically 20 to 30% too narrow, by our tests."], "caution": "Some of these results are doubtful; see the notes after them.", "values": {"conductivity_W_per_m_K": 1.7, "conductivity_by_axis_W_per_m_K": {"a": 1.8, "b": 1.8, "c": 1.6}, "isotopically_pure_conductivity_W_per_m_K": 1.7, "conductivity_in_100_nm_grains_W_per_m_K": 1.5, "conductivity_by_axis_within_one_100_nm_grain_W_per_m_K": {"a": 1.6, "b": 1.6, "c": 1.3}, "frequency_below_which_heat_is_carried_in_100_nm_grains_cm-1": {"50%": 65, "90%": 159}, "percent_of_heat_by_the_lowest_three_branches_in_100_nm_grains": 72, "lattice_thermal_diffusivity_mm2_per_s": 0.85, "isochoric_heat_capacity_MJ_per_m3_K": 2.05, "heat_carriers": {"median_free_path_nm": 9.6, "median_speed_km_per_s": 2.5, "median_lifetime_ps": 3.5, "percent_of_heat_capacity_that_carries_half_the_heat": 1.4}, "frequency_below_which_heat_is_carried_cm-1": {"50%": 59, "90%": 145}, "percent_of_heat_by_frequency_cm-1": {"0 to 25": 12, "25 to 50": 30, "50 to 75": 22, "75 to 100": 15, "100 to 125": 7, "125 to 150": 4, "150 to 175": 2, "175 to 200": 1, "200 to 225": 2, "over 225": 4}, "percent_of_heat_by_branch": {"1": 22, "2": 22, "3": 32, "4": 5, "5": 6, "6": 2, "7 to 18": 10}, "modes_that_carry_the_most_heat": [{"branch": 3, "at": "q = (1/15, 0, 0)", "equivalent_wavevectors": 4, "frequency_cm-1": 27, "speed_km_per_s": 5.0, "lifetime_ps": 22, "percent_of_heat": 4.6}, {"branch": 3, "at": "q = (1/15, 0, 1/9)", "equivalent_wavevectors": 8, "frequency_cm-1": 38, "speed_km_per_s": 4.9, "lifetime_ps": 10, "percent_of_heat": 3.5}, {"branch": 3, "at": "q = (0, 0, 1/9)", "equivalent_wavevectors": 2, "frequency_cm-1": 24, "speed_km_per_s": 4.6, "lifetime_ps": 28, "percent_of_heat": 2.3}, {"branch": 3, "at": "q = (1/15, 1/15, 1/9)", "equivalent_wavevectors": 8, "frequency_cm-1": 47, "speed_km_per_s": 4.9, "lifetime_ps": 7.2, "percent_of_heat": 2.2}, {"branch": 3, "at": "q = (1/15, 1/15, 0)", "equivalent_wavevectors": 4, "frequency_cm-1": 40, "speed_km_per_s": 5.0, "lifetime_ps": 12, "percent_of_heat": 2.2}, {"branch": 1, "at": "q = (1/15, 0, 1/9)", "equivalent_wavevectors": 8, "frequency_cm-1": 18, "speed_km_per_s": 2.4, "lifetime_ps": 25, "percent_of_heat": 2.0}, {"branch": 3, "at": "q = (2/15, 1/15, 1/9)", "equivalent_wavevectors": 16, "frequency_cm-1": 66, "speed_km_per_s": 4.6, "lifetime_ps": 3.5, "percent_of_heat": 1.6}, {"branch": 2, "at": "q = (1/15, 0, 1/9)", "equivalent_wavevectors": 8, "frequency_cm-1": 22, "speed_km_per_s": 2.8, "lifetime_ps": 12, "percent_of_heat": 1.3}], "heat_capacity_weighted_anharmonic_linewidth_percent_of_frequency": 5.7, "cubic_forces_at_classical_thermal_displacements_percent_of_harmonic": 21, "four_phonon_percent_of_heat_carrying_phonons_scattering": 10, "tunnelling_percent_of_conductivity": 13}, "structure": {"cell": {"a": 4.106, "c": 7.08}, "sites": [["La", "1a", 0, 0, 0], ["La", "1b", 0.5, 0.5, 0.4475], ["Se", "1a", 0, 0, 0.5746], ["S", "1b", 0.5, 0.5, 0.8783], ["F", "2c", 0.5, 0, 0.2232]], "relaxed_in": "r²SCAN", "starting_structure": "a calculated one from the Open Quantum Materials Database"}, "ground_state": {"method": "r²SCAN", "program": "dft", "energy_above_hull_meV_per_atom": 14, "magnetic_order": "none"}, "notes_on_the_results": {"notes": ["The conductivity would be 10% higher without four-phonon scattering, and 1% lower in the relaxation-time approximation.", "Our own correction for the longest sound waves, which phono3py's mesh samples poorly, gives 9% of the conductivity.", "The grains' walls are taken to scatter every phonon. The conductivity in grains includes 0.22 W/(m K) of tunnelling, which was calculated again with the walls' scattering added to the modes' widths. The values by axis within one grain include tunnelling.", "Tunnelling isn't calculated again for the mean values without four-phonon scattering and with one isotope of each element, but is held at 0.22 W/(m K).", "By the fitted force constants, the lowest optical mode at Γ is 84 cm⁻¹, moving the atoms mostly perpendicular to c, with 86% of its kinetic energy on La (55% on La1 and 31% on La2) and 12% on Se; and the lowest mode of the waves that double the cell, at Z, is 53 cm⁻¹, moving the atoms mostly perpendicular to c, with 74% of its kinetic energy on La (47% on La2 and 26% on La1) and 18% on Se. A mode can be low because its atoms are heavy, so these shares needn't show which atom is held most loosely.", "At 600 K its phonons are strongly damped. Heat then also shifts their frequencies, which is left out, and can change the value by a third or more.", "A separate calculation of its harmonic spectrum, by frozen waves, found no imaginary mode at its own wavevectors."]}, "run_times": {"this_property": ["Drawing of randomly displaced supercells: 1 s on 4 vCPUs (AMD EPYC).", "r²SCAN single point, 152 runs: from 9 s (18 atoms, 12 k-points) to 27 s (30 atoms, 12 k-points) on 4 vCPUs (AMD EPYC), summing to 44 min.", "r²SCAN single point, 8 runs: from 9 s (18 atoms, 48 k-points) to 19 s (30 atoms, 3×3×3 k-mesh) on 16 vCPUs (AMD EPYC), summing to 98 s.", "r²SCAN DFPT permittivity and Born charges with their ground state (6 atoms, 128 k-points, further k-points of its own for the field's response): 41 s on 4 vCPUs (AMD EPYC).", "phono3py and FourPhonon, phonon Boltzmann transport with three-phonon scattering and randomly sampled four-phonon processes, after a fit of force constants to given forces (6 atoms, 2,025 three-phonon q-points): 3.5 min on 16 vCPUs (AMD EPYC).", "Together these used 4.3 vCPU-hours."]}}